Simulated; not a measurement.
{"formula": "Ag2CuGaSe4", "space_group": "I-4", "property": "relaxed structure and formation energy", "method": {"name": "r²SCAN", "program": "dft", "known_error": "On compounds other than oxides and halides in our tests, it missed measured formation enthalpies by 0.06 eV per atom and volumes by 1.6% on average. Its competing phases and elements may have used any of our builds. Put on one zero, their energies agreed within 0.13 meV per atom in nine of ten, but about one magnetic run in fifty ended in another state."}, "notes": ["A learned potential took the relaxation's first steps, and DFT finished it. No distortion of lower symmetry was looked for, except any that an order of spins or orbitals brings, so the crystal may be unstable against one.", "The hull is built from a list of measured and predicted phases of these elements, in the same method. Most of those were relaxed by a learned potential and then loosely by DFT, which in a few left the potential's cell as it was.", "In our tests the cohesive energies of 22 transition metals missed by 0.4 eV per atom on average, and a compound carries its elements' errors in proportion.", "The states at the Fermi level are averaged over about 0.1 eV.", "A label such as Ag1 counts that element's sites, in the structure's order.", "The formation energy is relative to fcc Ag, fcc Cu, α-Ga and trigonal Se.", "Our list of phases has no other structure of this formula, so none was compared."], "structure": {"cell": {"a": 5.852, "c": 11.119}, "sites": [["Ag", "2a", 0, 0, 0], ["Ag", "2c", 0, 0.5, 0.25], ["Cu", "2b", 0, 0, 0.5], ["Ga", "2d", 0, 0.5, 0.75], ["Se", "8g", 0.22, 0.2468, 0.6234]], "relaxed_in": "r²SCAN", "before_relaxation": {"source": "a calculated one from the Alexandria database", "space_group": "I-4", "cell": {"a": 5.912, "c": 11.291}, "sites": [["Ag", "2a", 0, 0, 0], ["Ag", "2c", 0, 0.5, 0.25], ["Cu", "2b", 0, 0, 0.5], ["Ga", "2d", 0, 0.5, 0.75], ["Se", "8g", 0.2214, 0.2463, 0.6229]]}}, "values": {"formation_energy_eV_per_atom": -0.295, "energy_above_hull_meV_per_atom": 57, "cohesive_energy_eV_per_atom": 3.12, "band_gap_eV": 0.0, "states_at_fermi_level_per_eV_per_atom": 0.84, "unenhanced_sommerfeld_coefficient_mJ_per_K2_per_mol_of_atoms": 1.98, "density_g_per_cm3": 5.8, "volume_Å3_per_atom": 23.8, "magnetic_order": "none", "dimensions_of_bonding": 3, "is_polar": false, "nearest_neighbours_Å": {"Cu–Se": 2.37, "Ga–Se": 2.42, "Ag–Se": 2.6}, "neighbours": {"Ag1": "4 Se at 2.60 Å [AgSe₄ tetrahedron, angles 106 to 116°]", "Ag2": "4 Se at 2.60 Å [AgSe₄ tetrahedron, angles 107 to 114°]", "Cu": "4 Se at 2.37 Å [CuSe₄ tetrahedron]", "Ga": "4 Se at 2.42 Å [GaSe₄ tetrahedron]", "Se": "1 Cu at 2.37 Å, 1 Ga at 2.42 Å and 2 Ag at 2.60 Å"}, "lowest_mixture_of_other_formulas": [{"formula": "Cu2GaSe3", "space_group": "Cc", "share_of_atoms": 0.375, "formation_energy_eV_per_atom": -0.463, "structure_is_from": "OQMD"}, {"formula": "Ag9GaSe6", "space_group": "P2_13", "share_of_atoms": 0.25, "formation_energy_eV_per_atom": -0.242, "structure_is_from": "the Materials Project"}, {"formula": "AgSe2", "space_group": "Pnnm", "share_of_atoms": 0.188, "formation_energy_eV_per_atom": -0.088, "structure_is_by_analogy": true}, {"formula": "AgGaSe2", "space_group": "I-42d", "share_of_atoms": 0.188, "formation_energy_eV_per_atom": -0.542, "structure_is_from": "the Materials Project"}], "energy_above_that_mixture_meV_per_atom": 57}, "notes_on_the_results": {"notes": ["Through its 4 Se, each Ag shares corners with 4 Ag (Ag–Se–Ag 102°), 4 Cu and 4 Ga. Through its 4 Se, Cu shares corners with 8 Ag and 4 Ga. Through its 4 Se, Ga shares corners with 8 Ag and 4 Cu.", "No lower state came from starting with parallel or opposed spins."]}, "run_times": {"relaxation_and_ground_state": ["The learned potential PET-MAD, first guess at the structure, which DFT may not use (8 atoms): 16 s on 4 vCPUs (AMD EPYC).", "r²SCAN single point, 7 runs (8 atoms): from 11 s (200 k-points, light settings) to 24 s (432 k-points) on 4 vCPUs (AMD EPYC), summing to 2.1 min.", "r²SCAN single point, 2 runs (16 atoms, spin-polarised, light settings): 18 s (100 k-points) and 28 s (108 k-points) on 16 vCPUs (AMD EPYC).", "r²SCAN relaxation (8 atoms, 200 k-points, 5 steps): 11 s on 16 vCPUs (AMD EPYC).", "r²SCAN single point with band energies (8 atoms, 245 k-points, bands at 150 k-points): 11 s on 16 vCPUs (AMD EPYC).", "Together these used 28 vCPU-minutes."]}}